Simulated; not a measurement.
{"formula": "Sr8NiCu2", "space_group": "C2/m", "property": "electric field gradients and quadrupole couplings", "method": {"name": "r²SCAN+rVV10", "program": "our DFT code", "known_error": "These runs use our DFT code's usual PAW data, as the ground state did."}, "notes": ["The gradients are for atoms at rest. Vzz is the tensor's principal value of largest size. A coupling is the size of eQVzz/h, for the isotope's tabulated quadrupole moment Q (Stone, IAEA, INDC(NDS)-0833, 2021). A site's number counts its element's sites in the structure's order.", "The gradients are those of the magnetic state, whose order, uneven filling of the orbitals or slight distortion can give a site a gradient or an asymmetry that the structure's symmetry forbids. Where it makes a site's atoms differ, the largest is given. An NQR line leaves out the hyperfine field of that order, which would split it.", "The remaining notes are on the crystal's structure and ground state.", "r²SCAN+rVV10 can give a metal moments that are too large, or that the real one lacks, and can choose the wrong order."], "caution": "Some of these results are doubtful; see the notes after them.", "structure": {"cell": {"a": 14.27, "b": 8.05, "c": 7.999, "beta": 90.59}, "sites": [["Sr", "4i", 0.1978, 0, 0.1187], ["Sr", "4i", 0.2871, 0, 0.608], ["Sr", "8j", 0.0398, 0.247, 0.7507], ["Ni", "2a", 0, 0, 0], ["Cu", "4i", 0.0814, 0, 0.4579]], "relaxed_in": "r²SCAN+rVV10", "starting_structure": "a calculated one from the Alexandria database"}, "values": {"sites": {"Sr1": {"Vzz_1e21_V_per_m2": -1.82, "asymmetry": 0.95, "isotope": "87Sr", "quadrupole_coupling_size_MHz": 13.4, "highest_NQR_line_MHz": 2.06}, "Sr2": {"Vzz_1e21_V_per_m2": 2.13, "asymmetry": 0.94, "isotope": "87Sr", "quadrupole_coupling_size_MHz": 15.7, "highest_NQR_line_MHz": 2.43}, "Sr3": {"Vzz_1e21_V_per_m2": 2.43, "asymmetry": 0.11, "isotope": "87Sr", "quadrupole_coupling_size_MHz": 17.9, "highest_NQR_line_MHz": 2.99}, "Ni": {"Vzz_1e21_V_per_m2": -1.05, "asymmetry": 0.05, "isotope": "61Ni", "quadrupole_coupling_size_MHz": 4.11, "highest_NQR_line_MHz": 2.06}, "Cu": {"Vzz_1e21_V_per_m2": 2.29, "asymmetry": 0.95, "Vzz_axis": "at 89° to its shortest bond (to Cu)", "isotope": "63Cu", "quadrupole_coupling_size_MHz": 12.2, "highest_NQR_line_MHz": 6.93}}}, "ground_state": {"method": "r²SCAN+rVV10", "program": "our DFT code", "energy_above_hull_meV_per_atom": 92, "magnetic_order": "ferromagnetic", "kind_of_order_is_decided_in_this_method": false}, "notes_on_the_results": {"notes": ["The gradient at Ni is less sure than the known error says. In our repeats of gradients over 0.3 × 10²¹ V/m² that passed our other checks, our DFT code's and VASP's sizes differed by over a quarter at 17 of 48 sites of Ni, against 4% of the sites of most other elements.", "At Sr1, Sr2, Sr3 and Ni, a coarser mesh of k-points may change the gradient by up to a quarter, or by 0.04 × 10²¹ V/m² where it is small.", "Where the asymmetry is near 1, Vzz's sign and axis say little.", "The remaining notes are on the crystal's structure and ground state.", "The magnetic order is undecided, since no order with opposed spins was tried."]}, "run_times": {"this_property": ["Our DFT code, r²SCAN+rVV10 single point with electric field gradients (11 atoms, 432 k-points, spin-polarised): 2.9 min on 16 vCPUs (Intel Xeon).", "Our DFT code, r²SCAN+rVV10 single point with electric field gradients on a coarser k-mesh as a check (11 atoms, 200 k-points, spin-polarised): 4.5 min on 16 vCPUs (Intel Xeon).", "Together these used 2.0 vCPU-hours."]}}